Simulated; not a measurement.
{"formula": "LaPt2CuGa2", "space_group": "Cmmm", "property": "electric field gradients and quadrupole couplings", "method": {"name": "r²SCAN", "program": "dft", "known_error": "These runs use's own PAW data, which differ from the ground state's."}, "notes": ["The gradients are for atoms at rest. Vzz is the tensor's principal value of largest size. A coupling is the size of eQVzz/h, for the isotope's tabulated quadrupole moment Q (Stone, IAEA, INDC(NDS)-0833, 2021).", "Spin–orbit coupling is left out, which can move the gradients at and beside Pt. In our tests it moved some heavy elements' by next to nothing, and Bi's in Bi₂Se₃ by over half.", "We haven't compared a gradient at Pt with measurement, so the known error doesn't cover it."], "caution": "Some of these results are doubtful; see the notes after them.", "structure": {"cell": {"a": 5.654, "b": 9.459, "c": 3.981}, "sites": [["La", "2a", 0, 0, 0], ["Pt", "4f", 0.25, 0.25, 0.5], ["Cu", "2c", 0.5, 0, 0.5], ["Ga", "4i", 0, 0.3421, 0]], "relaxed_in": "r²SCAN", "starting_structure": "a calculated one from the Open Quantum Materials Database"}, "values": {"sites": {"La": {"Vzz_1e21_V_per_m2": -3.64, "asymmetry": 0.26, "isotope": "139La", "quadrupole_coupling_size_MHz": 18.1, "highest_NQR_line_MHz": 3.85}, "Pt": {"Vzz_1e21_V_per_m2": -4.85, "asymmetry": 0.19, "Vzz_axis": "along a (towards a neighbouring Pt)"}, "Cu": {"Vzz_1e21_V_per_m2": 1.24, "asymmetry": 0.85, "isotope": "63Cu", "quadrupole_coupling_size_MHz": 6.59, "highest_NQR_line_MHz": 3.67}, "Ga": {"Vzz_1e21_V_per_m2": -6.6, "asymmetry": 0.07, "isotope": "69Ga", "quadrupole_coupling_size_MHz": 27.3, "highest_NQR_line_MHz": 13.6}}}, "ground_state": {"method": "r²SCAN", "program": "dft", "energy_above_hull_meV_per_atom": 90, "magnetic_order": "none"}, "notes_on_the_results": {"notes": ["At Pt, a coarser mesh of k-points changes the gradient by 5%.", "By Löwdin's projections in the DFT code, Pt's d orbitals hold 8.99 electrons, and dxy + dx²−y² − (dxz + dyz)/2 − dz² is +0.10, with z along the axis of Vzz. These counts move charge from anions to cations, so they compare only between sites with like neighbours, and to about 0.03 electron. A positive imbalance makes Vzz more positive, but uneven p orbitals, which aren't counted, often outweigh it.", "The gradient at Pt is what is left of large parts that cancel.", "At La, Cu and Ga, a coarser mesh of k-points may change the gradient by up to a quarter, or by 0.04 × 10²¹ V/m² where it is small.", "Where the asymmetry is near 1, Vzz's sign and axis say little."]}, "run_times": {"this_property": ["r²SCAN single point with electric field gradients (6 atoms, 3,600 k-points): 40 s on 4 vCPUs (Intel Xeon).", "r²SCAN single point with electric field gradients on a coarser k-mesh as a check (6 atoms, 1,728 k-points): 20 s on 4 vCPUs (Intel Xeon).", "r²SCAN single point (6 atoms, 864 k-points): 40 s on 4 vCPUs (Intel Xeon).", "Together these used 6.7 vCPU-minutes."]}}